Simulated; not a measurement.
{"formula": "C32H26N2O12", "space_group": "P-1", "property": "electric field gradients and quadrupole couplings", "method": {"name": "r²SCAN+rVV10", "program": "dft", "known_error": "In our tests on 74 crystals, 83 quadrupole couplings of various elements lay typically 10% from the measured ones, and within 25% four times in five, though small ones can be far off."}, "notes": ["The gradients are for atoms at rest. Vzz is the tensor's principal value of largest size. A coupling is the size of eQVzz/h, for the isotope's tabulated quadrupole moment Q (Stone, IAEA, INDC(NDS)-0833, 2021). A site's number counts its element's sites in the structure's order.", "Our tests had no ²H, and no ¹⁴N in a molecule. Where water or a CH₃, NH₃ or NH₄ group turns, a measured coupling is an average, and can be far smaller."], "caution": "Some of these results are doubtful; see the notes after them.", "structure": {"cell": {"a": 6.823, "b": 9.831, "c": 10.048, "alpha": 83.33, "beta": 81.92, "gamma": 77.41}, "sites": [["C", "2i", 0.0282, 0.194, 0.2334], ["C", "2i", 0.0319, 0.0184, 0.4315], ["C", "2i", 0.0441, 0.8463, 0.6267], ["C", "2i", 0.0499, 0.3382, 0.782], ["C", "2i", 0.1044, 0.2048, 0.845], ["C", "2i", 0.1235, 0.3698, 0.6484], ["C", "2i", 0.1687, 0.9186, 0.3561], ["C", "2i", 0.1792, 0.75, 0.5508], ["C", "2i", 0.2337, 0.9569, 0.2144], ["C", "2i", 0.2328, 0.0977, 0.7744], ["C", "2i", 0.2403, 0.7858, 0.4151], ["C", "2i", 0.2505, 0.2638, 0.5771], ["C", "2i", 0.3028, 0.1291, 0.6389], ["C", "2i", 0.3305, 0.2897, 0.4338], ["C", "2i", 0.4245, 0.4356, 0.9071], ["C", "2i", 0.4834, 0.3612, 0.04], ["H", "2i", 0.0506, 0.5809, 0.1621], ["H", "2i", 0.0475, 0.1822, 0.9496], ["H", "2i", 0.0794, 0.4736, 0.5991], ["H", "2i", 0.2363, 0.6466, 0.5975], ["H", "2i", 0.2842, 0.9519, 0.9347], ["H", "2i", 0.2647, 0.4877, 0.9171], ["H", "2i", 0.3435, 0.71, 0.3553], ["H", "2i", 0.3955, 0.8982, 0.7827], ["H", "2i", 0.3757, 0.4314, 0.2937], ["H", "2i", 0.4005, 0.0476, 0.5825], ["H", "2i", 0.3877, 0.2865, 0.0783], ["H", "2i", 0.3573, 0.6925, 0.9713], ["H", "2i", 0.4528, 0.3619, 0.8304], ["O", "2i", 0.0145, 0.6918, 0.8256], ["O", "2i", 0.1644, 0.0924, 0.1637], ["O", "2i", 0.3221, 0.4236, 0.3922], ["O", "2i", 0.3443, 0.8804, 0.1375], ["O", "2i", 0.3985, 0.1958, 0.3593], ["O", "2i", 0.4547, 0.4613, 0.1378], ["N", "2i", 0.2805, 0.963, 0.8334]], "relaxed_in": "r²SCAN+rVV10", "starting_structure": "a measured one from the Crystallography Open Database"}, "values": {"sites": {"C1": {"Vzz_1e21_V_per_m2": -3.9, "asymmetry": 0.51}, "C2": {"Vzz_1e21_V_per_m2": 2.87, "asymmetry": 0.03}, "C3": {"Vzz_1e21_V_per_m2": 2.06, "asymmetry": 0.69}, "C4": {"Vzz_1e21_V_per_m2": 3.19, "asymmetry": 0.03}, "C5": {"Vzz_1e21_V_per_m2": 2.41, "asymmetry": 0.27}, "C6": {"Vzz_1e21_V_per_m2": 2.59, "asymmetry": 0.17}, "C7": {"Vzz_1e21_V_per_m2": 2.01, "asymmetry": 0.73}, "C8": {"Vzz_1e21_V_per_m2": 3.49, "asymmetry": 0.11}, "C9": {"Vzz_1e21_V_per_m2": -3.79, "asymmetry": 0.56}, "C10": {"Vzz_1e21_V_per_m2": -2.8, "asymmetry": 0.96}, "C11": {"Vzz_1e21_V_per_m2": 3.61, "asymmetry": 0.1}, "C12": {"Vzz_1e21_V_per_m2": 2.15, "asymmetry": 0.76}, "C13": {"Vzz_1e21_V_per_m2": 2.24, "asymmetry": 0.09}, "C14": {"Vzz_1e21_V_per_m2": 3.66, "asymmetry": 0.88}, "C15": {"Vzz_1e21_V_per_m2": 4.35, "asymmetry": 0.19}, "C16": {"Vzz_1e21_V_per_m2": 4.27, "asymmetry": 0.18}, "H1": {"Vzz_1e21_V_per_m2": 2.85, "asymmetry": 0.06, "isotope": "2H", "quadrupole_coupling_size_MHz": 0.197, "highest_NQR_line_MHz": 0.15}, "H2": {"Vzz_1e21_V_per_m2": 2.87, "asymmetry": 0.07, "isotope": "2H", "quadrupole_coupling_size_MHz": 0.199, "highest_NQR_line_MHz": 0.153}, "H3": {"Vzz_1e21_V_per_m2": 2.95, "asymmetry": 0.06, "isotope": "2H", "quadrupole_coupling_size_MHz": 0.204, "highest_NQR_line_MHz": 0.156}, "H4": {"Vzz_1e21_V_per_m2": 2.83, "asymmetry": 0.03, "isotope": "2H", "quadrupole_coupling_size_MHz": 0.196, "highest_NQR_line_MHz": 0.148}, "H5": {"Vzz_1e21_V_per_m2": 3.49, "asymmetry": 0.17, "isotope": "2H", "quadrupole_coupling_size_MHz": 0.241, "highest_NQR_line_MHz": 0.191}, "H6": {"Vzz_1e21_V_per_m2": 2.6, "asymmetry": 0.07, "isotope": "2H", "quadrupole_coupling_size_MHz": 0.18, "highest_NQR_line_MHz": 0.138}, "H7": {"Vzz_1e21_V_per_m2": 2.9, "asymmetry": 0.04, "isotope": "2H", "quadrupole_coupling_size_MHz": 0.2, "highest_NQR_line_MHz": 0.152}, "H8": {"Vzz_1e21_V_per_m2": 3.42, "asymmetry": 0.17, "isotope": "2H", "quadrupole_coupling_size_MHz": 0.236, "highest_NQR_line_MHz": 0.187}, "H9": {"Vzz_1e21_V_per_m2": 2.5, "asymmetry": 0.15, "isotope": "2H", "quadrupole_coupling_size_MHz": 0.173, "highest_NQR_line_MHz": 0.136}, "H10": {"Vzz_1e21_V_per_m2": 2.85, "asymmetry": 0.06, "isotope": "2H", "quadrupole_coupling_size_MHz": 0.197, "highest_NQR_line_MHz": 0.151}, "H11": {"Vzz_1e21_V_per_m2": 2.7, "asymmetry": 0.07, "isotope": "2H", "quadrupole_coupling_size_MHz": 0.187, "highest_NQR_line_MHz": 0.143}, "H12": {"Vzz_1e21_V_per_m2": 2.62, "asymmetry": 0.06, "isotope": "2H", "quadrupole_coupling_size_MHz": 0.181, "highest_NQR_line_MHz": 0.139}, "H13": {"Vzz_1e21_V_per_m2": 2.75, "asymmetry": 0.09, "isotope": "2H", "quadrupole_coupling_size_MHz": 0.19, "highest_NQR_line_MHz": 0.147}, "O1": {"Vzz_1e21_V_per_m2": -15.0, "asymmetry": 0.1, "isotope": "17O", "quadrupole_coupling_size_MHz": 9.28, "highest_NQR_line_MHz": 2.78}, "O2": {"Vzz_1e21_V_per_m2": 14.9, "asymmetry": 0.08, "isotope": "17O", "quadrupole_coupling_size_MHz": 9.25, "highest_NQR_line_MHz": 2.77}, "O3": {"Vzz_1e21_V_per_m2": 12.5, "asymmetry": 0.21, "isotope": "17O", "quadrupole_coupling_size_MHz": 7.76, "highest_NQR_line_MHz": 2.31}, "O4": {"Vzz_1e21_V_per_m2": -14.7, "asymmetry": 0.05, "isotope": "17O", "quadrupole_coupling_size_MHz": 9.08, "highest_NQR_line_MHz": 2.72}, "O5": {"Vzz_1e21_V_per_m2": -14.5, "asymmetry": 0.19, "isotope": "17O", "quadrupole_coupling_size_MHz": 8.96, "highest_NQR_line_MHz": 2.67}, "O6": {"Vzz_1e21_V_per_m2": -19.0, "asymmetry": 0.74, "isotope": "17O", "quadrupole_coupling_size_MHz": 11.8, "highest_NQR_line_MHz": 3.26}, "N": {"Vzz_1e21_V_per_m2": -8.04, "asymmetry": 0.28, "Vzz_axis": "at 76° to the line to its nearest atom, an H", "isotope": "14N", "quadrupole_coupling_size_MHz": 3.98, "highest_NQR_line_MHz": 3.26}}}, "ground_state": {"method": "r²SCAN+rVV10", "program": "dft", "energy_above_hull_meV_per_atom": 208, "magnetic_order": "none"}, "notes_on_the_results": {"notes": ["By Löwdin's projections, N's p orbital along the axis of Vzz holds 1.70 electrons, and the two across it 1.27 each on average. These counts move charge from anions to cations, so they compare only between sites with like neighbours, and to about 0.03 electron. In our tests such counts followed large changes of a gradient, but not always those of about 10%.", "Where the asymmetry is near 1, Vzz's sign and axis say little.", "The remaining notes are on the crystal's structure and ground state.", "Its volume ends 5% smaller than in the measured structure from which it began. The calculation leaves out thermal and zero-point expansion.", "In our tests on crystals of molecules, so narrow a gap in r²SCAN+rVV10 was typically 25 to 40% narrower than HSE06's, which may itself be too narrow."]}, "run_times": {"this_property": ["r²SCAN+rVV10 single point with electric field gradients (72 atoms, 72 k-points): 48 s on 16 vCPUs (Intel Xeon).", "r²SCAN+rVV10 single point (72 atoms, 72 k-points): 37 s on 16 vCPUs (AMD EPYC).", "Together these used 23 vCPU-minutes."]}}